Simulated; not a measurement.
{"formula": "ZnGa2Se4", "space_group": "I-4", "property": "large polarons", "method": {"name": "r²SCAN, by Fröhlich's model and Feynman's solution of it, from the band masses, the Born charges and the vibrations at Γ", "program": "dft", "known_error": "In our tests on six simple semiconductors and halides, the electrons' coupling lay within 20% of the value that follows from measurements in five (listed by Devreese, arXiv:cond-mat/0004497) and was half of it in CuCl (whose measured phonon we took from memory), and holes, edges of d or f bands and compounds of Pb, Bi or Po weren't tested."}, "notes": ["Spin–orbit coupling is left out. Where an edge is made of the levels of Se, other than s levels, it can change that carrier's mass severalfold, and the other values change with the mass.", "Masses are in electron masses, at the polar phonons' energy from each band edge, and α is the Fröhlich coupling. The model leaves out short-range forces, which can trap a carrier whatever its α.", "The remaining notes are on the crystal's structure and ground state.", "The gap in r²SCAN is typically 20 to 30% too narrow, by our tests."], "values": {"electron_frohlich_coupling": 0.411, "electron_polaron_binding_meV": 12, "electron_polaron_mass_m_e": 0.18, "hole_frohlich_coupling": 0.916, "hole_polaron_binding_meV": 27, "hole_polaron_mass_m_e": 0.94, "mean_longitudinal_polar_phonon_meV": 29}, "structure": {"cell": {"a": 5.565, "c": 10.942}, "sites": [["Zn", "2a", 0, 0, 0], ["Ga", "2b", 0, 0, 0.5], ["Ga", "2c", 0, 0.5, 0.25], ["Se", "8g", 0.2362, 0.2571, 0.6322]], "relaxed_in": "r²SCAN", "starting_structure": "a calculated one from the Materials Project"}, "ground_state": {"method": "r²SCAN", "program": "dft", "energy_above_hull_meV_per_atom": 0, "magnetic_order": "none"}, "notes_on_the_results": {"notes": ["ε∞ is 6.75 and ε₀ is 9.80, and 1/ε∞ − 1/ε₀, as a mean over directions, is 0.0460. The longitudinal polar modes that screen most lie between 16 and 34 meV.", "Electrons, at Γ: the conductivity mass is 0.17, and α uses ⟨√m⟩² = 0.17. Summed over the polar modes, α is 0.41, and with a mean phonon of 29 meV the length √(ħ/2mω) is 27.7 Å. The polaron is bound by 12.2 meV, and its mass is 0.18.", "Holes, at Γ: the conductivity mass is 0.79, and α uses ⟨√m⟩² = 0.84, over 3 bands. Summed over the polar modes, α is 0.92, and with a mean phonon of 29 meV the length √(ħ/2mω) is 12.4 Å. The polaron is bound by 27.3 meV, and its mass is 0.94. By direction and band, the masses run from about 0.15 to 5.2 or more, so one mass stands for them only roughly. The band is no ellipsoid, and by a rough estimate its warping could change the polaron's mass by a tenth to a fifth.", "Each band within 0.12 eV of an edge is calculated out to 0.4 Å⁻¹ from it, and interpolated smoothly between the calculated directions. The conductivity mass is from the carriers' mean squared speed in those bands, by Boltzmann's weights. Their kT is set to two fifths of the phonons' energy, so that a parabolic band's current would be carried at that energy.", "For the coupling and the range of masses, a band is taken as a parabola in each direction, which understates α and the polaron's mass where it flattens further out. Where it doesn't reach the phonons' energy, the parabola is fitted where it comes nearest to that, and is rough. In the coupling, a split-off band counts by its Boltzmann factor at 300 K, or is left out if it's over 0.04 eV away and flat in some direction. A polaron's mass is the conductivity mass times the factor that Feynman's whole solution gives for the ellipsoid that best fits its band."]}, "run_times": {"this_property": ["r²SCAN DFPT Γ-point phonons, permittivity and Born charges with their ground state (7 atoms, 5×5×5 k-mesh, 6×6×6 k-mesh for the field's response in a reduced basis): 3.1 min on 16 vCPUs (AMD EPYC).", "r²SCAN single point with band energies, 2 runs (7 atoms, 4×4×4 k-mesh): 13 s (bands at 49 k-points) and 48 s (bands at 169 k-points) on 4 vCPUs.", "Together these used 54 vCPU-minutes."]}}